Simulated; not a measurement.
{"formula": "CdInAsS", "space_group": "R3m", "property": "doping limits", "method": {"name": "r²SCAN+rVV10 supercells of the charged native defects, at one k-point, corrected for their size, and set against HSE06's band edges", "program": "VASP 6.6.1, with our DFT code for the band edges and the permittivity, and pydefect 0.10.1 for the correction", "known_error": "Where two crystals' limits differed by 0.75 eV or more, the one with the lower value had reached the higher measured carrier density in 26 of 26 p-type pairs, mostly against three oxides, and 36 of 47 n-type ones, and in wide gaps the limits can be too hopeful by 0.7 eV or more."}, "notes": ["The limits are from vacancies of Cd, In, As and S; interstitial Cd, In, As and S; the antisites S on As, S on Cd, S on In, As on Cd, As on In, Cd on S, Cd on As, In on S, In on Cd, As on S, Cd on In and In on As. Net charges are in brackets, with any spin. With its electrons paired, each is taken at its usual charges, or, if it has none, at growing charges of both signs, up to one that is too great for it, and beyond 4 only as far as its ions' full charges lead. Unpaired electrons are tried where one of those states has a level for them. A listed state needn't be the defect's stable one anywhere in the gap, and at a high charge may include carriers that the host traps beside it. The supercell has 48 atoms, and its images lie 11.2 Å apart. There, at one mean-value k-point, away from Γ, VASP relaxed 111 defect structures with PBEsol, and then, with r²SCAN+rVV10, each defect's best at each charge that it held. A relaxation stops, often at its first step in the second functional, once it is predicted to gain under 4 meV more in the first or 8 meV in the second, and that gain is counted. One that runs out of steps may have up to 50 meV left. The size correction (after Kumagai and Oba) uses a static permittivity of 11.4 to 12.4 by axis.", "A limit is the Fermi level at which the first of these native defects costs nothing, and says nothing of whether a dopant dissolves or is shallow."], "caution": "The crystal's structure or ground state is in some doubt; see the notes after the results.", "values": {"host_band_gap_eV": 0.91, "p_type_limit_above_valence_band_eV": 0.03, "n_type_limit_below_conduction_band_eV": -0.51, "growth_for_these_limits": "the best for each doping"}, "structure": {"cell": {"a": 4.232, "c": 20.628}, "sites": [["Cd", "3a", 0, 0, 0], ["In", "3a", 0, 0, 0.4981], ["As", "3a", 0, 0, 0.8733], ["S", "3a", 0, 0, 0.3753]], "relaxed_in": "r²SCAN+rVV10", "starting_structure": "a calculated one, made by putting other elements into a structure from the Materials Project or the Crystallography Open Database and relaxing it with the learned potential PET-OMat"}, "ground_state": {"method": "r²SCAN+rVV10", "program": "our DFT code", "energy_above_hull_meV_per_atom": 20, "magnetic_order": "none"}, "notes_on_the_results": {"notes": ["Aligned by the mean electrostatic potential, HSE06's valence-band top lies 0.19 eV below r²SCAN+rVV10's, and its conduction-band bottom 0.21 eV above r²SCAN+rVV10's, whose gap is 0.52 eV with the supercell's settings. The chemical potentials are bounded by the crystal's competing phases, calculated in our DFT code with r²SCAN+rVV10 at 0 K. Any lower form of its own formula is ignored. These energies put the crystal 20 meV per atom above its competing phases of other formulas, which is within the functional's error, so it is taken as level with them, which narrows the chemical potentials' range or fixes them.", "p-type limit: 0.03 eV, counted from the valence-band top into the gap. With the Fermi level there, In on Cd (+) costs nothing. By HSE06's edges that is too near the edge to tell whether p-type doping is hindered. This is with chemical potentials, counted from the elements at 0 K, of −0.19 eV for Cd, −0.62 eV for In, −0.10 eV for As and −1.38 eV for S, in equilibrium with solid InAs from the Materials Project, solid CdS from the Materials Project, solid CdAs₂ from the Materials Project and solid CdAs from the Materials Project.", "In that growth, with the Fermi level at the valence-band top, the formation energies, in the order in which the donors would pin it, are −0.03 eV for In on Cd (+), 0.02 eV for S on As (+), 0.43 eV for interstitial Cd (2+), 0.66 eV for As on In (2+), 1.41 eV for interstitial In (3+), 0.99 eV for the S vacancy (2+), 1.03 eV for Cd on S (2+), 1.67 eV for In on S (3+), 1.72 eV for Cd on S (3+, spin 1/2), 2.36 eV for Cd on S (4+), 2.13 eV for the As vacancy (3+), 2.32 eV for interstitial As (3+), 2.40 eV for Cd on As (3+), 1.88 eV for interstitial In (2+, spin 1/2), 1.00 eV for As on In (+, spin 1/2), 2.08 eV for In on S (2+, spin 1/2), 2.34 eV for interstitial As (2+, spin 1/2), 2.34 eV for Cd on As (2+, spin 1/2), 1.75 eV for Cd on S (+, spin 1/2), 1.92 eV for As on Cd (+), 1.94 eV for the As vacancy (+), 2.14 eV for interstitial In (+), 2.23 eV for In on S (+), 2.57 eV for interstitial As (+), 2.58 eV for Cd on As (+) and 3.14 eV for S on In (+). Where a defect costs more at a greater charge, by these energies it never takes that charge with the Fermi level in the gap. In on Cd (+) has 3 S at 2.54 Å and 1 As at 2.59 Å, where Cd had 3 S at 2.59 Å and 1 As at 2.61 Å.", "n-type limit: −0.51 eV, counted from the conduction-band bottom into the gap, and so inside the band. Only with the Fermi level there would As on S (−) cost nothing. This is with chemical potentials, counted from the elements at 0 K, of −0.23 eV for Cd, −0.08 eV for In, −0.64 eV for As and −1.34 eV for S, in equilibrium with solid InAs from the Materials Project, solid CdS from the Materials Project, solid InS from the Materials Project and solid CdIn₂S₄ from the Materials Project.", "In that growth, with the Fermi level at the conduction-band bottom, the formation energies, in the order in which the acceptors would pin it, are 0.51 eV for As on S (−), 0.72 eV for Cd on In (−), 1.57 eV for the Cd vacancy (2−), 3.01 eV for the In vacancy (3−), 3.10 eV for the As vacancy (3−), 2.33 eV for the S vacancy (2−), 2.54 eV for the As vacancy (2−, spin 1/2), 2.55 eV for In on As (2−), 2.88 eV for the In vacancy (2−, spin 1/2), 4.46 eV for In on S (3−), 4.52 eV for Cd on As (3−), 6.61 eV for Cd on S (4−), 3.36 eV for In on S (2−, spin 1/2), 5.13 eV for Cd on S (3−, spin 1/2), 3.62 eV for Cd on S (2−), 1.84 eV for the As vacancy (−), 3.69 eV for Cd on As (2−, spin 1/2), 1.86 eV for In on Cd (−), 3.85 eV for interstitial S (2−), 1.97 eV for the S vacancy (−, spin 1/2), 6.09 eV for interstitial As (3−), 2.17 eV for In on As (−, spin 1/2), 2.70 eV for In on S (−), 5.51 eV for interstitial As (2−, spin 1/2), 2.77 eV for Cd on As (−), 3.05 eV for interstitial As (−), 3.16 eV for Cd on S (−, spin 1/2) and 3.92 eV for interstitial S (−, spin 1/2). Where a defect costs more at a greater charge, by these energies it never takes that charge with the Fermi level in the gap. As on S (−) has 1 In at 2.54 Å and 3 Cd at 2.58 Å, where S had 1 In at 2.53 Å and 3 Cd at 2.59 Å.", "S on Cd (4+), S on Cd (2+), S on Cd (3+), S on Cd (+), S on In (3+), S on In (2+), As on Cd (3+), As on Cd (2+), Cd on As (5+), Cd on As (4+), In on S (5+) and In on S (4+) are left out, since each doesn't hold that charge here, and takes electrons from the valence band or from distant atoms. Whether a defect holds a charge was tested only in PBEsol or r²SCAN, so a state that is left out might be held with the Fermi level between r²SCAN's band edge and HSE06's. The p-type limit lies beyond r²SCAN's own band edge, so such a state could pin the Fermi level sooner. A hole or an electron in a wide orbital that is made of a band's own states is taken to move with that band's edge from r²SCAN to HSE06. The formation energies above include that change, which is 0.41 eV for Cd on S (4−), 0.21 eV for Cd on S (3−, spin 1/2) and 0.41 eV for In on Cd (−).", "The remaining notes are on the crystal's structure and ground state.", "At its size, the gap in r²SCAN+rVV10 is typically 20 to 40% too narrow, by our tests, and can be under half the real one."]}, "run_times": {"this_property": ["Our DFT code, r²SCAN single point, 2 runs (4 atoms): 3 s (108 k-points) and 4 s (392 k-points) on 4 vCPUs.", "Our DFT code, r²SCAN single point with band energies, 4 runs (4 atoms, 242 k-points): from 5 s (bands at 19 k-points) to 9 s (bands at 150 k-points) on 4 vCPUs (Intel Xeon), summing to 28 s.", "Our DFT code, HSE06 single point with band energies (4 atoms, 196 k-points, bands at 1 k-point): 35 s on 16 vCPUs (AMD EPYC).", "Our DFT code, r²SCAN single point with band energies (4 atoms, 196 k-points, bands at 4 k-points): 7 s on 4 vCPUs (AMD EPYC).", "Our DFT code, r²SCAN DFPT Γ-point phonons, permittivity and Born charges with their ground state (4 atoms, 392 k-points, further k-points of its own for the field's response): 40 s on 16 vCPUs (AMD EPYC).", "pydefect, finite-size charge corrections, 165 runs: 2 to 3 s each on 4 vCPUs (AMD EPYC), summing to 6.0 min.", "Its runs, timed or not, include those on the perfect crystal, and any on an element, but not those behind its hull of competing phases."]}}